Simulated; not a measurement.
{"formula": "La3Pd2Ga2", "space_group": "Pbcm", "property": "electric field gradients and quadrupole couplings", "method": {"name": "r²SCAN", "program": "our DFT code", "known_error": "In our tests on 74 crystals, 83 quadrupole couplings of various elements lay typically 10% from the measured ones, and within 25% four times in five, though small ones can be far off."}, "notes": ["The gradients are for atoms at rest. Vzz is the tensor's principal value of largest size. A coupling is the size of eQVzz/h, for the isotope's tabulated quadrupole moment Q (Stone, IAEA, INDC(NDS)-0833, 2021). A site's number counts its element's sites in the structure's order.", "The gradient at Pd is what is left of large parts that cancel. In our repeats of gradients over 0.3 × 10²¹ V/m² that passed our other checks, our DFT code's and VASP's sizes differed by over a quarter at 3 of 36 sites of Pd and 12 of 55 of Pt."], "caution": "Some of these results are doubtful; see the notes after them.", "values": {"sites": {"La1": {"Vzz_1e21_V_per_m2": 7.39, "asymmetry": 0.19, "isotope": "139La", "quadrupole_coupling_size_MHz": 36.8, "highest_NQR_line_MHz": 7.86}, "La2": {"Vzz_1e21_V_per_m2": 10.5, "asymmetry": 0.43, "isotope": "139La", "quadrupole_coupling_size_MHz": 52.3, "highest_NQR_line_MHz": 11.0}, "Pd": {"Vzz_1e21_V_per_m2": 17.9, "asymmetry": 0.12, "isotope": "105Pd", "quadrupole_coupling_size_MHz": 286, "highest_NQR_line_MHz": 85.5}, "Ga1": {"Vzz_1e21_V_per_m2": 2.11, "asymmetry": 0.08, "Vzz_axis": "along c", "isotope": "69Ga", "quadrupole_coupling_size_MHz": 8.72, "highest_NQR_line_MHz": 4.37}, "Ga2": {"Vzz_1e21_V_per_m2": -0.55, "asymmetry": 0.21, "Vzz_axis": "along b", "isotope": "69Ga", "quadrupole_coupling_size_MHz": 2.26, "highest_NQR_line_MHz": 1.14}}}, "structure": {"cell": {"a": 5.808, "b": 8.46, "c": 13.743}, "sites": [["La", "4d", 0.1559, 0.246, 0.25], ["La", "8e", 0.3532, 0.6063, 0.0984], ["Pd", "8e", 0.1149, 0.5389, 0.5917], ["Ga", "4c", 0.1598, 0.25, 0], ["Ga", "4d", 0.3436, 0.8918, 0.25]], "relaxed_in": "r²SCAN", "starting_structure": "a calculated one from the Alexandria database"}, "ground_state": {"method": "r²SCAN", "program": "our DFT code", "energy_above_hull_meV_per_atom": 19, "magnetic_order": "none"}, "notes_on_the_results": {"notes": ["By Löwdin's projections, Ga1's p orbital along the axis of Vzz holds 0.78 electrons, and the two across it 0.83 each on average; Ga2's p orbital along the axis of Vzz holds 0.81 electrons, and the two across it 0.82 each on average. These counts move charge from anions to cations, so they compare only between sites with like neighbours, and to about 0.03 electron. In our tests an imbalance of under 0.2 electron followed the gradient poorly.", "At La1, La2 and Pd, a coarser mesh of k-points may change the gradient by up to a quarter, or by 0.04 × 10²¹ V/m² where it is small."]}, "run_times": {"this_property": ["Our DFT code, r²SCAN single point with electric field gradients, 2 runs (28 atoms): 46 s (105 k-points) and 49 s (150 k-points) on 16 vCPUs (Intel Xeon).", "Our DFT code, r²SCAN single point (28 atoms, 140 k-points): 83 s on 16 vCPUs (Intel Xeon).", "Together these used 47 vCPU-minutes."]}}